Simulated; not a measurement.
{"series": "Grain boundaries in Ru (hcp): symmetric tilt about [1-100]", "what_changes": "the tilt angle, which is 0° on (0001)", "about": "These values are gathered from the members' own records, and the series may have further members that aren't given here. A pair of members is compared in the methods that have both. The methods disagree on it if two put it in opposite orders, each by more than any stated margin, and it's otherwise too close to tell if one is within that margin. Signs are counted likewise. A percentage is null where the mean size is within the margin. Agreement between methods doesn't show that they're right.", "quantities": [{"quantity": "the boundary's energy, in J/m²", "methods_and_checks": ["DFT at 0 K in the DFT code, on the lowest form that a search with potentials found, but for any that was set aside. r²SCAN relaxed it, and PBEsol and RPBE are single points, scaled to their own bulk volumes. The parted faces keep the boundary's repeat, with no larger reconstruction, and may keep part of the boundary. This sort missed its lab check, of clean boundaries in metals. The median of three of our higher-energy boundaries stood for a polycrystal. The energies were measured hot, and ours are at 0 K. Works of separation are unchecked."], "members": [{"member": "29°, (1 1 -2 12)[1-100] symmetric tilt boundary", "r²SCAN": 2.084, "PBEsol": 2.226, "RPBE": 1.904}, {"member": "32°, (1 1 -2 11)[1-100] symmetric tilt boundary", "r²SCAN": 2.113, "PBEsol": 2.265, "RPBE": 1.934}, {"member": "35°, (1 1 -2 10)[1-100] symmetric tilt boundary", "r²SCAN": 2.093, "PBEsol": 2.247, "RPBE": 1.916}, {"member": "39°, (11-29)[1-100] symmetric tilt boundary", "r²SCAN": 2.138, "PBEsol": 2.294, "RPBE": 1.956}, {"member": "43°, (11-28)[1-100] symmetric tilt boundary", "r²SCAN": 2.112, "PBEsol": 2.265, "RPBE": 1.935}, {"member": "48°, (11-27)[1-100] symmetric tilt boundary", "r²SCAN": 2.16, "PBEsol": 2.298, "RPBE": 1.966}, {"member": "55°, (11-26)[1-100] symmetric tilt boundary", "r²SCAN": 1.918, "PBEsol": 2.03, "RPBE": 1.737}, {"member": "64°, (11-25)[1-100] symmetric tilt boundary", "r²SCAN": 2.145, "PBEsol": 2.286, "RPBE": 1.956}, {"member": "70°, (22-49)[1-100] symmetric tilt boundary", "r²SCAN": 2.212, "PBEsol": 2.36, "RPBE": 2.018}, {"member": "76°, (11-24)[1-100] symmetric tilt boundary", "r²SCAN": 1.985, "PBEsol": 2.144, "RPBE": 1.826}, {"member": "84°, (22-47)[1-100] symmetric tilt boundary", "r²SCAN": 2.109, "PBEsol": 2.267, "RPBE": 1.931}, {"member": "93°, (11-23)[1-100] symmetric tilt boundary", "r²SCAN": 1.886, "PBEsol": 2.014, "RPBE": 1.728}, {"member": "100°, (33-68)[1-100] symmetric tilt boundary", "r²SCAN": 2.053, "PBEsol": 2.188, "RPBE": 1.876}, {"member": "103°, (22-45)[1-100] symmetric tilt boundary", "r²SCAN": 1.995, "PBEsol": 2.12, "RPBE": 1.822}, {"member": "107°, (33-67)[1-100] symmetric tilt boundary", "r²SCAN": 1.839, "PBEsol": 1.946, "RPBE": 1.677}, {"member": "115°, (11-22)[1-100] symmetric tilt boundary", "r²SCAN": 0.768, "PBEsol": 0.823, "RPBE": 0.707}, {"member": "124°, (33-65)[1-100] symmetric tilt boundary", "note": "With all its atoms free, the cleaved cell's thin grains or its second boundary changed, and r²SCAN's work of separation was 5.09 J/m². So the half of it around that boundary was held, which can leave the work a few per cent high.", "r²SCAN": 1.898, "PBEsol": 2.01, "RPBE": 1.73}, {"member": "129°, (22-43)[1-100] symmetric tilt boundary", "note": "With all its atoms free, the cleaved cell's thin grains or its second boundary changed, and r²SCAN's work of separation was 4.90 J/m². So the half of it around that boundary was held, which can leave the work a few per cent high.", "r²SCAN": 2.12, "PBEsol": 2.248, "RPBE": 1.931}, {"member": "134°, (33-64)[1-100] symmetric tilt boundary", "note": "Few or none of the search's random starts led straight to this form, so a lower one may well exist. The grains are distorted even in their middles (an atom's neighbours lie up to 0.17 Å from their places), so the two boundaries interact. ", "r²SCAN": 2.14, "PBEsol": 2.243, "RPBE": 1.939}, {"member": "145°, (11-21)[1-100] symmetric tilt boundary", "r²SCAN": 0.995, "PBEsol": 1.031, "RPBE": 0.902}, {"member": "156°, (33-62)[1-100] symmetric tilt boundary", "r²SCAN": 1.936, "PBEsol": 2.047, "RPBE": 1.756}, {"member": "162°, (22-41)[1-100] symmetric tilt boundary", "r²SCAN": 1.896, "PBEsol": 1.996, "RPBE": 1.719}, {"member": "168°, (33-61)[1-100] symmetric tilt boundary", "note": "The grains are distorted even in their middles (an atom's neighbours lie up to 0.14 Å from their places), so the two boundaries interact. ", "r²SCAN": 1.679, "PBEsol": 1.784, "RPBE": 1.532}], "agreement": {"margin": 0.02, "all methods": {"on_each_member's_sign": {"agree": 23, "disagree": 0}, "on_each_pair's_order": {"agree": 220, "disagree": 3, "too_close_to_tell": 30}}, "PBEsol against r²SCAN": {"on_each_member's_sign": {"agree": 23, "disagree": 0}, "on_each_pair's_order": {"agree": 221, "disagree": 3, "too_close_to_tell": 29}, "mean_difference": 0.124, "mean_absolute_difference_as_percent_of_the_mean_size": 6.5, "mean_absolute_difference_in_changes_between_members_as_percent_of_their_mean_size": 10.8}, "RPBE against r²SCAN": {"on_each_member's_sign": {"agree": 23, "disagree": 0}, "on_each_pair's_order": {"agree": 223, "disagree": 0, "too_close_to_tell": 30}, "mean_difference": -0.169, "mean_absolute_difference_as_percent_of_the_mean_size": 8.8, "mean_absolute_difference_in_changes_between_members_as_percent_of_their_mean_size": 9.2}}}, {"quantity": "the work of separation, in J/m²", "methods_and_checks": ["DFT at 0 K in the DFT code, on the lowest form that a search with potentials found, but for any that was set aside. r²SCAN relaxed it, and PBEsol and RPBE are single points, scaled to their own bulk volumes. The parted faces keep the boundary's repeat, with no larger reconstruction, and may keep part of the boundary. This sort missed its lab check, of clean boundaries in metals. The median of three of our higher-energy boundaries stood for a polycrystal. The energies were measured hot, and ours are at 0 K. Works of separation are unchecked."], "members": [{"member": "29°, (1 1 -2 12)[1-100] symmetric tilt boundary", "r²SCAN": 4.33, "PBEsol": 4.64, "RPBE": 3.55}, {"member": "32°, (1 1 -2 11)[1-100] symmetric tilt boundary", "r²SCAN": 4.34, "PBEsol": 4.65, "RPBE": 3.56}, {"member": "35°, (1 1 -2 10)[1-100] symmetric tilt boundary", "r²SCAN": 4.46, "PBEsol": 4.77, "RPBE": 3.67}, {"member": "39°, (11-29)[1-100] symmetric tilt boundary", "r²SCAN": 4.46, "PBEsol": 4.77, "RPBE": 3.67}, {"member": "43°, (11-28)[1-100] symmetric tilt boundary", "r²SCAN": 4.52, "PBEsol": 4.87, "RPBE": 3.74}, {"member": "48°, (11-27)[1-100] symmetric tilt boundary", "r²SCAN": 4.55, "PBEsol": 4.91, "RPBE": 3.78}, {"member": "55°, (11-26)[1-100] symmetric tilt boundary", "r²SCAN": 4.88, "PBEsol": 5.27, "RPBE": 4.08}, {"member": "64°, (11-25)[1-100] symmetric tilt boundary", "r²SCAN": 4.76, "PBEsol": 5.13, "RPBE": 3.96}, {"member": "70°, (22-49)[1-100] symmetric tilt boundary", "r²SCAN": 4.74, "PBEsol": 5.11, "RPBE": 3.95}, {"member": "76°, (11-24)[1-100] symmetric tilt boundary", "r²SCAN": 5.03, "PBEsol": 5.4, "RPBE": 4.22}, {"member": "84°, (22-47)[1-100] symmetric tilt boundary", "r²SCAN": 4.92, "PBEsol": 5.27, "RPBE": 4.1}, {"member": "93°, (11-23)[1-100] symmetric tilt boundary", "r²SCAN": 5.13, "PBEsol": 5.49, "RPBE": 4.28}, {"member": "100°, (33-68)[1-100] symmetric tilt boundary", "r²SCAN": 4.93, "PBEsol": 5.28, "RPBE": 4.1}, {"member": "103°, (22-45)[1-100] symmetric tilt boundary", "r²SCAN": 4.97, "PBEsol": 5.32, "RPBE": 4.13}, {"member": "107°, (33-67)[1-100] symmetric tilt boundary", "r²SCAN": 5.11, "PBEsol": 5.47, "RPBE": 4.26}, {"member": "115°, (11-22)[1-100] symmetric tilt boundary", "r²SCAN": 6.07, "PBEsol": 6.47, "RPBE": 5.13}, {"member": "124°, (33-65)[1-100] symmetric tilt boundary", "note": "With all its atoms free, the cleaved cell's thin grains or its second boundary changed, and r²SCAN's work of separation was 5.09 J/m². So the half of it around that boundary was held, which can leave the work a few per cent high.", "r²SCAN": 5.13, "PBEsol": 5.5, "RPBE": 4.29}, {"member": "129°, (22-43)[1-100] symmetric tilt boundary", "note": "With all its atoms free, the cleaved cell's thin grains or its second boundary changed, and r²SCAN's work of separation was 4.90 J/m². So the half of it around that boundary was held, which can leave the work a few per cent high.", "r²SCAN": 4.9, "PBEsol": 5.28, "RPBE": 4.1}, {"member": "134°, (33-64)[1-100] symmetric tilt boundary", "note": "Few or none of the search's random starts led straight to this form, so a lower one may well exist. The grains are distorted even in their middles (an atom's neighbours lie up to 0.17 Å from their places), so the two boundaries interact. ", "r²SCAN": 5.08, "PBEsol": 5.51, "RPBE": 4.27}, {"member": "145°, (11-21)[1-100] symmetric tilt boundary", "r²SCAN": 6.13, "PBEsol": 6.58, "RPBE": 5.2}, {"member": "156°, (33-62)[1-100] symmetric tilt boundary", "r²SCAN": 5.23, "PBEsol": 5.66, "RPBE": 4.43}, {"member": "162°, (22-41)[1-100] symmetric tilt boundary", "r²SCAN": 5.29, "PBEsol": 5.76, "RPBE": 4.51}, {"member": "168°, (33-61)[1-100] symmetric tilt boundary", "note": "The grains are distorted even in their middles (an atom's neighbours lie up to 0.14 Å from their places), so the two boundaries interact. ", "r²SCAN": 5.55, "PBEsol": 6.05, "RPBE": 4.77}], "agreement": {"margin": 0.04, "all methods": {"on_each_member's_sign": {"agree": 23, "disagree": 0}, "on_each_pair's_order": {"agree": 233, "disagree": 0, "too_close_to_tell": 20}}, "PBEsol against r²SCAN": {"on_each_member's_sign": {"agree": 23, "disagree": 0}, "on_each_pair's_order": {"agree": 235, "disagree": 0, "too_close_to_tell": 18}, "mean_difference": 0.376, "mean_absolute_difference_as_percent_of_the_mean_size": 7.6, "mean_absolute_difference_in_changes_between_members_as_percent_of_their_mean_size": 10.8}, "RPBE against r²SCAN": {"on_each_member's_sign": {"agree": 23, "disagree": 0}, "on_each_pair's_order": {"agree": 233, "disagree": 0, "too_close_to_tell": 20}, "mean_difference": -0.816, "mean_absolute_difference_as_percent_of_the_mean_size": 16.4, "mean_absolute_difference_in_changes_between_members_as_percent_of_their_mean_size": 8.7}}}, {"quantity": "the excess volume, in Å³/Å²", "methods_and_checks": ["DFT at 0 K in the DFT code, on the lowest form that a search with potentials found, but for any that was set aside. r²SCAN relaxed it, and PBEsol and RPBE are single points, scaled to their own bulk volumes. The parted faces keep the boundary's repeat, with no larger reconstruction, and may keep part of the boundary. This sort missed its lab check, of clean boundaries in metals. The median of three of our higher-energy boundaries stood for a polycrystal. The energies were measured hot, and ours are at 0 K. Works of separation are unchecked."], "members": [{"member": "29°, (1 1 -2 12)[1-100] symmetric tilt boundary", "r²SCAN": 0.28}, {"member": "32°, (1 1 -2 11)[1-100] symmetric tilt boundary", "r²SCAN": 0.28}, {"member": "35°, (1 1 -2 10)[1-100] symmetric tilt boundary", "r²SCAN": 0.26}, {"member": "39°, (11-29)[1-100] symmetric tilt boundary", "r²SCAN": 0.32}, {"member": "43°, (11-28)[1-100] symmetric tilt boundary", "r²SCAN": 0.28}, {"member": "48°, (11-27)[1-100] symmetric tilt boundary", "r²SCAN": 0.29}, {"member": "55°, (11-26)[1-100] symmetric tilt boundary", "r²SCAN": 0.27}, {"member": "64°, (11-25)[1-100] symmetric tilt boundary", "r²SCAN": 0.32}, {"member": "70°, (22-49)[1-100] symmetric tilt boundary", "r²SCAN": 0.31}, {"member": "76°, (11-24)[1-100] symmetric tilt boundary", "r²SCAN": 0.33}, {"member": "84°, (22-47)[1-100] symmetric tilt boundary", "r²SCAN": 0.32}, {"member": "93°, (11-23)[1-100] symmetric tilt boundary", "r²SCAN": 0.29}, {"member": "100°, (33-68)[1-100] symmetric tilt boundary", "r²SCAN": 0.32}, {"member": "103°, (22-45)[1-100] symmetric tilt boundary", "r²SCAN": 0.3}, {"member": "107°, (33-67)[1-100] symmetric tilt boundary", "r²SCAN": 0.28}, {"member": "115°, (11-22)[1-100] symmetric tilt boundary", "r²SCAN": 0.13}, {"member": "124°, (33-65)[1-100] symmetric tilt boundary", "note": "With all its atoms free, the cleaved cell's thin grains or its second boundary changed, and r²SCAN's work of separation was 5.09 J/m². So the half of it around that boundary was held, which can leave the work a few per cent high.", "r²SCAN": 0.26}, {"member": "129°, (22-43)[1-100] symmetric tilt boundary", "note": "With all its atoms free, the cleaved cell's thin grains or its second boundary changed, and r²SCAN's work of separation was 4.90 J/m². So the half of it around that boundary was held, which can leave the work a few per cent high.", "r²SCAN": 0.3}, {"member": "134°, (33-64)[1-100] symmetric tilt boundary", "note": "Few or none of the search's random starts led straight to this form, so a lower one may well exist. The grains are distorted even in their middles (an atom's neighbours lie up to 0.17 Å from their places), so the two boundaries interact. ", "r²SCAN": 0.24}, {"member": "145°, (11-21)[1-100] symmetric tilt boundary", "r²SCAN": 0.05}, {"member": "156°, (33-62)[1-100] symmetric tilt boundary", "r²SCAN": 0.29}, {"member": "162°, (22-41)[1-100] symmetric tilt boundary", "r²SCAN": 0.25}, {"member": "168°, (33-61)[1-100] symmetric tilt boundary", "note": "The grains are distorted even in their middles (an atom's neighbours lie up to 0.14 Å from their places), so the two boundaries interact. ", "r²SCAN": 0.22}]}]}